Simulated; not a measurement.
{"step": "CH2NH2* → CHNH2* + H*", "face": "hexagonal MoSi₂(10-11)", "about": "Part of a network of reactions for the thermal atomic layer deposition of MoSi2 on itself. The slab was cut from the crystal at rev-vdW-DF2's lattice (a = 4.612, c = 6.600 Å), and is 6.8 Å thick, with its lowest 45% of atoms held and Si outermost. In rev-vdW-DF2 it had the lowest surface energy, by only 0.7%, of 24 endings of 6 low-index faces that aren't polar, each in its smallest cell, at chemical potentials midway between those of the film's equilibria with its two neighbouring solids. In rev-vdW-DF2's tests of this slab with Cl, CO and an adatom, a finer k-mesh than the energies' moved an energy of adsorption by up to 0.02 eV (1.5%), a wider cell (where the site was the same) by 0.02 eV (1.3%), and more held layers by 0.03 eV (2.0%), where the percentages are of those energies' mean size. The solid MoSi2 of a cycle's reactions is the usual form, against which this one's static energy is +0.028 eV an atom in rev-vdW-DF2. The film is taken to be this form of the crystal, though it may grow in another, or be amorphous.", "method": "Plane-wave PAW DFT in our DFT code. rev-vdW-DF2 made the structures and vibrations, from starts that learned potentials proposed, and r²SCAN+rVV10, optB88-vdW and RPBE are single points on those structures. optB88-vdW is close kin to rev-vdW-DF2, so their agreement shows little, and RPBE has no dispersion, so it binds large fragments too weakly. A star marks what is adsorbed. Each fragment is alone in its cell on a clean face, where a film that grows is crowded and rough. Energies are electronic, with no zero-point energy unless they say so. The slab is Mo18Si42, with its lowest 27 atoms held, in a cell of 1.07 nm² by 22.5 Å, with a dipole correction. Its k-mesh is 2×2 shifted for structures and 3×3 for energies, which are extrapolated from a Gaussian smearing of 0.2 eV. Each energy had a search for lower electronic states. rev-vdW-DF2's also tested for a magnet, and the other methods have spin only where it found one. Wavenumbers are with the slab held still, so by the reduced mass the stretch of a bond to one of its atoms is too low, by up to about half where that atom is much the lighter. Reactants and products are each at their lowest found, and apart, from runs that aren't among those timed here. Atoms count as bonded within 1.22 times the sum of their covalent radii plus 0.1 Å, and hollows of different stacking aren't told apart.", "search": "The learned potential PET-MAD began 18 scans and 40 guesses with the bonds half made, and refined the lowest, which it also tried at 24 other places. Another learned potential climbed from 32 copies of the lowest tops. DFT tried 1 of the lowest paths, and a lower one may exist. Moves between sites and conformers are taken to be faster than the step. One calculator jumped between all these structures, which is the likely cause of any warning on its trajectory's energy.", "known_errors": ["Against 15 barriers of small molecules on Ru, Rh, Ir and NiAl, derived from measurements (three are those of functionals that match molecular beams, one of them RPBE), the mean absolute error was 0.41 eV (46% of the mean size) in rev-vdW-DF2, 0.50 (55%) in r²SCAN+rVV10, 0.35 (39%) in optB88-vdW and 0.16 (18%) in RPBE. On average rev-vdW-DF2 put the 7 from the gas 0.56 eV (77%) too low, the 5 splittings on the surface 0.29 eV (31%) too low and the 3 recombinations 0.28 eV (22%) too high. In rev-vdW-DF2, 29 differences between them of over 0.2 eV (0.87 on average) were 58% off, and 86% had the right sign. So rev-vdW-DF2 missed our pass mark (0.2 eV and 25%, with differences under 50% off and 85% right in sign). RPBE met it. Trends between faces are barely tested. No measured case had a halogen, a precursor or a large ligand, or was on Mo or a silicide.", "A random 162 steps were searched again on PET-MAD alone, about three times as hard and from another seed. In rev-vdW-DF2 its top was over 0.1 eV lower (about 14% of a typical barrier) in 24, and that much higher in 11. Only 10 of the lower ones were converged saddles that lead to the products, and those were at most 0.5 eV lower.", "As a test of the program alone, VASP made r²SCAN+rVV10 single points on the same structures for 1099 steps of smaller fragments without spin. Its barriers differed from our DFT code's by a mean 0.004 eV (0.6% of their mean size), and by at most 0.03."], "outcome": "The top is a saddle that was converged on DFT's forces, with a negative curvature along its mode. DFT relaxations from its two sides gave the structures before and after it. Those could stop at 0.05 eV/Å, so either may be a shelf and no true minimum.", "top_above_the_reactants_eV": {"rev-vdW-DF2": 0.78, "r²SCAN+rVV10": 0.86, "optB88-vdW": 0.89, "RPBE": 0.85, "range": "0.11 eV, 13% of their mean size (0.11 eV without RPBE)"}, "reaction_energy_eV": {"rev-vdW-DF2": 0.13, "r²SCAN+rVV10": 0.14, "optB88-vdW": 0.17, "RPBE": 0.22, "range": "0.09 eV, 55% of their mean size (0.04 eV without RPBE)", "signs": "agree"}, "rates": {"about": "By transition-state theory, at kT/h over the highest in free energy of the top and the two sides, with no tunnelling, diffusion or count of equivalent paths. Where two fragments meet, a constant is per site, and is to be multiplied by both coverages. The adsorbate's atoms vibrate harmonically on a rigid slab, with imaginary modes and those under 50 cm⁻¹ raised to that, which understates the entropy of what is loosely bound.", "°C": [200, 300, 400], "forward": {"rev-vdW-DF2_zero_point_change_to_the_top_eV": -0.17, "rev-vdW-DF2_prefactor_over_the_top_at_300_°C_per_s": "5.2e+12", "log10_rate_constant_per_s": {"rev-vdW-DF2": [6.1, 7.3, 8.2], "r²SCAN+rVV10": [5.2, 6.6, 7.5], "optB88-vdW": [5.0, 6.4, 7.3], "RPBE": [5.4, 6.7, 7.7], "range": [1.1, 0.9, 0.9], "range_without_RPBE": [1.1, 0.9, 0.9]}}, "backward": {"rev-vdW-DF2_zero_point_change_to_the_top_eV": -0.03, "rev-vdW-DF2_prefactor_over_the_top_at_300_°C_per_s": "9.1e+12", "log10_rate_constant_per_s": {"rev-vdW-DF2": [6.2, 7.5, 8.3], "r²SCAN+rVV10": [5.5, 6.9, 7.8], "optB88-vdW": [5.6, 6.9, 7.8], "RPBE": [6.5, 7.7, 8.5], "range": [1.0, 0.8, 0.7], "range_without_RPBE": [0.7, 0.6, 0.5]}}}, "in_rev-vdW-DF2": {"apart": {"CH2NH2*": "C to 1 Si; N to 1 Mo", "CHNH2*": "C to 1 Mo and 1 Si; N to 1 Si", "H*": "H to 1 Mo and 1 Si"}, "along_the_path": {"before": {"eV_against_the_top_on_the_structures_mesh": -0.27, "parting_C1–H3_Å": 1.15, "bonded": "C to 1 Mo and 1 Si; H to 1 Mo; N to 1 Si"}, "top": {"eV_against_the_top_on_the_structures_mesh": 0.0, "parting_C1–H3_Å": 1.53, "bonded": "C to 1 Mo and 1 Si; H to 1 Mo; N to 1 Si"}, "after": {"eV_against_the_top_on_the_structures_mesh": -0.64, "parting_C1–H3_Å": 2.47, "bonded": "C to 1 Mo and 1 Si; H to 1 Mo and 1 Si; N to 1 Si"}}, "at_the_top": {"bonds_to_the_slab_Å": {"C1–Si(s)": [1.94], "C1–Mo(s)": [2.33], "H3–Mo(s)": [1.83], "N4–Si(s)": [1.97]}, "own_bonds_Å": {"C1–H2": 1.1, "C1–N4": 1.51, "N4–H5": 1.03, "N4–H6": 1.03}, "bader_charge_e": -1.01, "bader_charges_e": {"C1": -0.55, "H2": 0.05, "H3": -0.1, "N4": -1.19, "H5": 0.39, "H6": 0.39}, "work_function_eV": {"clean": 5.07, "with_it": 4.12}, "d_band_centre_of_the_bonded_atoms_when_clean_eV": -0.1, "largest_move_of_a_slab_atom_Å": 0.27, "wavenumbers_cm-1": "1048i 165 283 379 436 536 640 691 904 984 1053 1123 1238 1530 1619 2970 3262 3343", "structure_Å": "C1 0.00 0.00 0.88; H2 -0.57 0.16 1.81; H3 -1.05 -1.06 0.55; N4 1.26 -0.77 1.17; H5 1.07 -1.60 1.76; H6 1.98 -0.21 1.64; Mo(s) -0.77 -0.67 -1.22; Si(s) 0.35 1.72 0.07; Si(s) 1.72 -1.39 -0.63"}}, "doubts": ["Some of these results are doubtful; see the notes after them."], "notes_on_the_results": {"doubts": ["CH2NH2* moves an atom of the slab by 0.87 Å, so it doesn't simply lie on the face as that was cut."]}, "run_times": ["a search for a fragment's poses with the learned potential PET-MAD (66 atoms): 123 s on 16 vCPUs (AMD EPYC).", "a search for a step's saddles with the learned potential PET-MAD (66 atoms): 516 s on 16 vCPUs (AMD EPYC).", "rev-vdW-DF2 search for a saddle and its ends in our DFT code, with the learned potential PET-MAD choosing the steps (66 atoms): 188 s on 16 vCPUs (AMD EPYC).", "rev-vdW-DF2 relaxation of a slab in our DFT code (60 atoms): 35 s on 16 vCPUs (Intel Xeon).", "rev-vdW-DF2 single point on a slab in our DFT code, with a search for lower electronic states, 3 runs (60 to 66 atoms): 17 to 202 s each on 16 vCPUs (AMD EPYC).", "r²SCAN+rVV10 single point on a slab in our DFT code, with a search for lower electronic states, 2 runs (60 to 66 atoms): 61 to 76 s each on 16 vCPUs (AMD EPYC).", "optB88-vdW single point on a slab in our DFT code, with a search for lower electronic states, 2 runs (60 to 66 atoms): 31 to 101 s each on 16 vCPUs (AMD EPYC, Intel Xeon).", "RPBE single point on a slab in our DFT code, with a search for lower electronic states, 2 runs (60 to 66 atoms): 20 to 34 s each on 16 vCPUs (AMD EPYC, Intel Xeon).", "searches for saddles and their ends with a learned potential, and not DFT (66 atoms): 21 s on one shared H100.", "rev-vdW-DF2 force constants of an adsorbate by finite differences in our DFT code (66 atoms): 323 s on 16 vCPUs (AMD EPYC)."]}